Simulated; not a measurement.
{"property": "capture of carriers at a defect's level", "host": "wurtzite ZnO", "formula": "ZnO", "space_group": "P6_3mc", "defect": "In on a site of Zn next to an interstitial H", "symbol": "In_Zn–H_i", "level": "(+1/0)", "method": "Every value is calculated by DFT, and not measured, in our plane-wave PAW DFT code. Each is under its method's name: the screened hybrid HSE06; DD-r²SCAN, which is r²SCAN with a share of 1/ε∞ = 0.229 of unscreened exact exchange; the middle-range hybrid HISS; or plain r²SCAN, whose gap is too narrow. The cell has 140 sites, on r²SCAN's lattice, with one mean-value k-point and smooth cutoffs centred on 510 eV (HSE06 and HISS) and 540 eV (DD-r²SCAN and r²SCAN). Each charge's start came from a search of many sites, shapes and spins in r²SCAN and HSE06, on an earlier build. HSE06 relaxed those starts. To find two states that a downhill path joins, one charge's structure is then given the other charge and relaxed. Each method relaxed both states at those spins, and followed each along the line through the minima, with closed shells kept unpolarised. Lower electronic states were searched for at both minima's structures, and not at the other points. The points take a looser SCF tolerance than the default, which moved a test's energy by under 0.2 meV. Where the carrier leaves its orbital on the defect, the difference of the two curves is extended as a straight line. Levels have Kumagai and Oba's correction (Phys. Rev. B 89, 195205), and count from that method's own band edges. The ions beyond the cell are added, as a second vibration that a point charge displaces, to the relaxation energies, Huang–Rhys factors, light, barriers and cross-sections. Cross-sections follow Alkauskas, Yan and Van de Walle (Phys. Rev. B 90, 075202), on each method's anharmonic curves. All take HSE06's electron–phonon coupling with the bands within 26 meV of the edge, uncorrected for the cell's charge, and a point charge's Sommerfeld factor at HSE06's harmonic mean mass. That analysis is by our own code. There is no spin–orbit coupling, dispersion term, vibrational entropy or narrowing of the gap by vibrations.", "lab_check": {"result": "This kind missed most of the marks that were set before it was compared with measurements. Only its levels passed. The figures are HSE06's, mostly for Si, Ge and GaN, and no gate oxide or silicon nitride was checked.", "levels": "Passed in HSE06 and DD-r²SCAN, and missed in the other two. 55 of 57 were found, and missed by 0.13 eV on average (10% of the gap), and by up to 0.67. DD-r²SCAN's missed by 0.13, HISS's by 0.18 and r²SCAN's by 0.28. Differences within a host missed by 0.14 eV, which is 90% of their mean size, though those over 0.2 eV had the right sign in 93% of pairs. The only three in oxides (Ga₂O₃ and ZnO) were all about 0.4 eV too shallow (34 to 71% of their depth). HSE06's gaps of GaN and AlN are 8% too narrow, and the other hybrids' 5 to 16% too wide. Oxides' gaps may be further off.", "relaxation_energies": "Missed. 20 were too large by 0.17 eV on average (53% of the measured mean), as an offset and not a factor, and the other hybrids' were larger still. In GaN about 0.07 eV of that comes from how the measured ones are defined. Changes within a host were good to 28%, and those over 0.1 eV had the right sign in 96% of pairs. Ten phonon energies were 37% too low, largely as they leave out the ions beyond the cell.", "light": "Missed. All 16 energies were too low, by 0.45 eV on average (17%; DD-r²SCAN's missed by 12% and HISS's by 11%) and by up to 1.3 in ZnO, though changes over 0.2 eV within a host all had the right sign. Ten widths in GaN were within 11% on average, but their order was unreliable.", "cross_sections": "Missed badly. 30 of 44 got a value. The 16 that release under three times their relaxation energy were off by a median factor of 10, and by up to 10⁵. The other 14 were off by a median factor of about 6,000, and by up to 10¹⁰ or more, nearly all too low, as were all 7 at attractive centres.", "barriers": "Missed. The cross-sections' own had a value for only 11, which missed by 0.02 eV on average, or as much as their size. Of the 16 classical barriers on the curves, 8 were under 0.1 eV, and the rest were 0.12 to 2.3 eV. So a high barrier or a small cross-section here doesn't show that the real capture is slow."}, "known_error": "A random sample, of 69 levels of 25 defects, was repeated in HSE06 in a cell about twice as large, at one k-point. In gaps over 2 eV the levels moved by 0.3% of the gap on average, the relaxation energies by 1.5% of their mean and the barriers by 5% of theirs. In narrower gaps those were 1.3%, 7% and 27%, the last mostly in a few cases. Cross-sections typically moved under twofold, but at worst by over 10⁵ (in Ge). By the later, fuller set of those repeats, about one in nine distances between the minima, and one in seven Huang–Rhys factors, moved by 10% or more. Searching 26 crossings in all coordinates changed their barriers by about 20% of their mean, and lowered 5 by over 0.1 eV. In a small cell, VASP's HSE06 repeated 172 sums of the two relaxation energies to 0.3% of their mean in the wider gaps, and to 0.5% in the narrower. In one more it ended in another electronic state, and was 55% higher. A barrier that rests on an extended curve is rough. Searching 61 defects again, with three times the random moves, found a lower state at 7 of their 183 stable charges (4%).", "definitions": "Q is the mass-weighted distance along the straight line from the higher charge's minimum (x = 0) to the lower's (x = 1). A charge's relaxation energy is its energy at the other's structure above its own minimum. Its phonon energy is from the cell's curvature along Q about that minimum, and its Huang–Rhys factor counts the phonons in its relaxation. A barrier on the curves is the least classical energy at which the two states meet, with the carrier at its band's edge. Tunnelling or a crossing off the line can make a real activation energy far lower, and a repulsive centre's field adds to it. Marcus's is (released − λ)²/4λ, for the mean relaxation energy λ, where the two are within twofold. A capture is inverted if it releases more than the final charge's relaxation energy. Light's energies are vertical ones, between the level and that band's edge. They're given where they lie in the gap and both charges keep the carrier on the defect, and don't show that it glows. A width is at half height, for a Gaussian. It takes one vibration along the line for all those in the cell, and so is narrower than they would give wherever soft and stiff ones both take part. A cross-section is for direct capture by many phonons alone, into one final structure, and is the coefficient over √(3kT/m), with the density-of-states mass. It leaves out capture through excited or hydrogen-like states, other vibrations, Auger capture and light, so a real one can be far larger. The carrier is taken to be in its band, though many oxides trap holes by themselves. A host's atom between the sites, with an empty site beside it, has sometimes just swung aside by about 1 Å, with its bonds whole. A small v is a vacancy.", "notes_with_values_in_HSE06_unless_they_name_another_method": ["Some of these results are doubtful; see the notes after them."], "band_gap_eV": {"HSE06": 2.54, "DD-r²SCAN": 3.35, "HISS": 3.46, "r²SCAN": 1.26}, "level_above_valence_band_eV": {"HSE06": 2.35, "DD-r²SCAN": 2.84, "HISS": 3.0, "r²SCAN": 1.38}, "distance_between_the_minima_u½Å": {"HSE06": 2.56, "DD-r²SCAN": 2.51, "HISS": 2.54, "r²SCAN": 3.24}, "longest_move_of_an_atom_Å": {"HSE06": 0.3, "DD-r²SCAN": 0.29, "HISS": 0.29, "r²SCAN": 0.42}, "part_of_each_relaxation_energy_from_ions_beyond_the_cell_eV": 0.21, "states": [{"charge": 1, "net_spin_μB": 1, "structure_in_HSE06": "One In lies on a 4-fold site of Zn, with 4 O at 2.09 to 2.56 Å. One H lies between the sites, with 1 O at 0.98 Å. Those two atoms are 3.53 Å apart.", "relaxation_energy_eV": {"HSE06": 0.7, "DD-r²SCAN": 0.76, "HISS": 0.85, "r²SCAN": 0.54}, "phonon_energy_meV": {"HSE06": 22, "DD-r²SCAN": 25, "HISS": 28, "r²SCAN": 7}, "Huang_Rhys_factor": {"HSE06": 25.0, "DD-r²SCAN": 25.0, "HISS": 26.0, "r²SCAN": 48.0}}, {"charge": 0, "net_spin_μB": 0, "structure_in_HSE06": "One In lies on a 4-fold site of Zn, with 4 O at 2.17 to 2.75 Å. One H lies between the sites, with 1 O at 0.97 Å. Those two atoms are 3.71 Å apart.", "relaxation_is_a_rough_one_from_an_extended_curve_in": "r²SCAN", "relaxation_energy_eV": {"HSE06": 0.49, "DD-r²SCAN": 0.55, "HISS": 0.64, "r²SCAN": 0.49}, "phonon_energy_meV": {"HSE06": 23, "DD-r²SCAN": 25, "HISS": 27, "r²SCAN": 19}, "Huang_Rhys_factor": {"HSE06": 15.0, "DD-r²SCAN": 17.0, "HISS": 19.0, "r²SCAN": 18.0}}], "electron_capture": {"reaction": "In_Zn–H_i(+1) + e⁻ → In_Zn–H_i(0)", "centre": "attractive", "energy_released_eV": {"HSE06": 0.2, "DD-r²SCAN": 0.51, "HISS": 0.46, "r²SCAN": -0.12}, "barrier_on_the_curves_eV": {"HSE06": 0.06, "DD-r²SCAN": 0.0, "HISS": 0.02}, "Marcus's_barrier_eV": {"HSE06": 0.07, "DD-r²SCAN": 0.01, "HISS": 0.03, "r²SCAN": 0.2}, "absorbed_light_that_frees_the_carrier_eV": {"HSE06": 0.89, "DD-r²SCAN": 1.27, "HISS": 1.31, "r²SCAN": 0.41}, "doubts_on_the_cross_section": "A value over 1.7e-13 cm² passes what s-wave scattering allows at 300 K, so it only shows that the capture is very fast.", "direct_multiphonon_cross_section_at_300_K_cm²": {"HSE06": 3.7e-13, "DD-r²SCAN": 3.7e-12, "HISS": 1.8e-12}, "its_range_among_the_hybrids_in_decades": 1.0, "in_HSE06": {"coupling_eV_per_u½Å": 0.2, "coupling_taken_at": "In_Zn–H_i(0)", "Sommerfeld_factor_at_300_K": 8.9, "coefficient_at_300_K_cm³_per_s": 8.8e-06, "cross_section_cm²": {"150 K": 4e-13, "450 K": 3.5e-13}, "its_activation_energy_near_300_K_eV": 0.0}}, "hole_capture": {"reaction": "In_Zn–H_i(0) + h⁺ → In_Zn–H_i(+1)", "centre": "neutral", "energy_released_eV": {"HSE06": 2.35, "DD-r²SCAN": 2.84, "HISS": 3.0, "r²SCAN": 1.38}, "Marcus's_barrier_eV": {"HSE06": 1.29, "DD-r²SCAN": 1.82, "HISS": 1.71, "r²SCAN": 0.37}, "emitted_light_eV": {"HSE06": 1.65, "DD-r²SCAN": 2.08, "HISS": 2.15, "r²SCAN": 0.84}, "its_width_at_0_K_eV": {"HSE06": 0.4, "DD-r²SCAN": 0.42, "HISS": 0.44, "r²SCAN": 0.36}, "doubts_on_the_cross_section": "In HSE06 the capture releases over three times its relaxation energy, where one vibration gives far too little, and other routes usually take over.", "direct_multiphonon_cross_section_at_300_K_cm²": {"HSE06": "under 1e-24", "DD-r²SCAN": "under 1e-24", "HISS": "under 1e-24", "r²SCAN": 2.6e-19}, "in_HSE06": {"coupling_eV_per_u½Å": 0.0086, "coupling_taken_at": "In_Zn–H_i(0)", "Sommerfeld_factor_at_300_K": 1.0}}, "agreement_between_methods": {"the_level_lies": {"in the gap's upper half": "HSE06, DD-r²SCAN and HISS", "outside the gap": "r²SCAN"}, "the_lower_barrier_on_the_curves_is": {"the electron's": "HSE06, DD-r²SCAN, HISS and r²SCAN"}, "the_electron's_capture_is": {"not inverted": "HSE06, DD-r²SCAN, HISS and r²SCAN"}, "the_hole's_capture_is": {"inverted": "HSE06, DD-r²SCAN, HISS and r²SCAN"}, "range_of_λ_among_the_hybrids_as_percent_of_its_mean": 22}, "atoms_in_HSE06": {"orbital_that_takes_the_carrier": "By Löwdin's projections at x = 0.5 and one k-point, which can make like atoms differ, it has 39% on In1 (mostly s), 6% on O4 (mostly p) and 5% on O2 (mostly p), and 10% on the half of the atoms that is furthest from the defect.", "bonds_and_near_distances_that_change_most_Å_from_+1_to_0": ["O1–In1 2.561 → 2.747", "O4–In1 2.101 → 2.184", "O3–In1 2.088 → 2.169", "O2–In1 2.088 → 2.169", "O1–Zn3 2.085 → 2.016", "Zn2–O1 2.072 → 2.014"], "columns": "atom | place at x = 0, in Å from the defect's middle | move to x = 1, in Å | moments at x = 0 and 1, in μB | Bader charges likewise", "nearest_atoms": ["In1 | 0.00 1.68 0.55 | 0.00 -0.12 0.01 | 0.36 0.00 | 1.47 1.04", "H1 | 0.00 -1.68 -0.55 | 0.00 -0.26 -0.16 | 0.01 0.00 | 0.57 0.55", "O1 | 0.00 -0.74 -0.29 | 0.00 -0.27 -0.14 | 0.06 0.00 | -1.30 -1.27", "O2 | -1.68 2.74 -0.09 | 0.00 0.04 0.01 | 0.07 0.00 | -1.29 -1.31", "O3 | 1.68 2.74 -0.09 | 0.00 0.04 0.01 | 0.07 0.00 | -1.29 -1.31", "O4 | 0.00 1.77 2.65 | 0.00 0.05 0.07 | 0.08 0.00 | -1.29 -1.31", "O5 | -1.63 -2.98 -0.08 | -0.03 -0.05 0.01 | 0.00 0.00 | -1.31 -1.31", "O6 | 1.63 -2.98 -0.08 | 0.03 -0.05 0.01 | 0.00 0.00 | -1.31 -1.31", "Zn1 | -1.80 -1.15 0.64 | 0.08 0.03 -0.04 | 0.02 0.00 | 1.29 1.27", "Zn2 | 1.80 -1.15 0.64 | -0.08 0.03 -0.03 | 0.02 0.00 | 1.29 1.27", "Zn3 | 0.00 -0.14 -2.29 | 0.00 0.01 0.04 | 0.02 0.00 | 1.30 1.29", "Zn4 | 0.00 -3.91 0.58 | 0.00 -0.01 0.01 | 0.00 0.00 | 1.31 1.30"]}, "curves_in_HSE06": {"columns": "x | Q in u½Å | the cell's energy in eV above its own minimum, of In_Zn–H_i(+1) | of In_Zn–H_i(0). Brackets mark a point that the curve leaves out, as one charge's electrons are changing their state there or before it, and a dash one that wasn't obtained.", "points": ["-3.16 | -8.08 | 2.631 | –", "-2.56 | -6.54 | 1.465 | –", "-1.56 | -3.99 | 0.421 | (0.953)", "-0.56 | -1.44 | 0.092 | (0.517)", "0.00 | 0.00 | 0.000 | 0.284", "0.25 | 0.64 | 0.027 | 0.180", "0.50 | 1.28 | 0.114 | 0.089", "0.75 | 1.92 | 0.266 | 0.024", "1.00 | 2.56 | 0.488 | 0.000", "1.61 | 4.13 | 1.331 | 0.181", "2.10 | 5.37 | 2.285 | 0.621", "2.61 | 6.69 | 3.555 | 1.408", "3.15 | 8.07 | (5.049) | 2.599"]}, "host_crystal": {"primitive_cell_Å": ["3.2354 0.0000 0.0000", "-1.6177 2.8020 0.0000", "0.0000 0.0000 5.2115"], "supercell_matrix": [[2, 4, -1], [1, -3, -1], [-4, -3, -1]], "nearest_image_Å": 12.4, "means_over_directions_in_r²SCAN": {"optical_permittivity": 4.36, "static_permittivity": 9.08, "mean_longitudinal_optical_phonon_meV": 70}, "masses_of_one_band_and_valley_in_HSE06": {"electron": {"density_of_states": 0.25, "harmonic_mean": 0.25}, "hole": {"density_of_states": 1.7, "harmonic_mean": 0.7}}}, "notes_on_the_results": {"notes_with_values_in_HSE06_unless_they_name_another_method": ["In_Zn–H_i(+1) is never the lowest charge (a negative U), by at least 0.28 eV: +2 and 0 are equal at 2.46 eV from the valence band's edge.", "This In_Zn–H_i(0) lies 0.16 eV above the lowest that was found at that charge, and so is metastable. The level between the two charges' lowest states is at 2.19 eV from the valence band's edge.", "In the search for starts this pair at +1 and 0 lay above its separated parts at every Fermi level, so there it isn't bound, and would last only while they can't move.", "In r²SCAN the level lies outside the gap, so one of the two charges would give up its carrier to a band."]}, "run_times": ["HSE06 relaxation and search for lower electronic states in our DFT code, 4 runs (141 atoms): 21 to 33 s each on one H100.", "HSE06 in our DFT code: both charges' relaxations, the points of both curves, and the searches for lower electronic states (141 atoms): 146 s on one H100.", "HSE06 relaxation of the perfect supercell, and band edges in the primitive cell, in our DFT code (140 atoms): 13 s on one H200.", "HSE06 electron–phonon couplings with the band edges in our DFT code (141 atoms): 114 s on one H100.", "DD-r²SCAN in our DFT code: both charges' relaxations, the points of both curves, and the searches for lower electronic states (141 atoms): 185 s on one H100.", "DD-r²SCAN relaxation of the perfect supercell, and band edges in the primitive cell, in our DFT code (140 atoms): 17 s on one H200.", "HISS in our DFT code: both charges' relaxations, the points of both curves, and the searches for lower electronic states (141 atoms): 196 s on one H100.", "HISS relaxation of the perfect supercell, and band edges in the primitive cell, in our DFT code (140 atoms): 26 s on one H200.", "r²SCAN in our DFT code: both charges' relaxations, the points of both curves, and the searches for lower electronic states (141 atoms): 688 s on 32 vCPUs (AMD EPYC 9755).", "r²SCAN relaxation of the perfect supercell, and band edges in the primitive cell, in our DFT code (140 atoms): 12 s on 32 vCPUs (AMD EPYC)."]}